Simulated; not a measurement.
{"formula": "NiGaF6", "space_group": "R-3", "property": "phonon spectrum", "method": {"name": "harmonic phonons by finite displacements in r²SCAN+U", "program": "The DFT code for the forces and phonopy 4.13 for the interpolation, with our own scripts for the force constants and sums", "known_error": "In our tests of r²SCAN on magnetic insulators, mostly with a U, the highest optical frequency at Γ, without any longitudinal shift, was typically 1% from the measured one and at worst 35% (17 crystals), and the entropy, which lacks the spins' part, up to 22% too low (4)."}, "notes": ["The force constants are from frozen waves at 8 distinct wavevectors, on a superlattice that is at least 14 Å across.", "The LO–TO splitting is from Born charges and ε∞ found by perturbation theory with PBEsol+U, on the crystal as relaxed in PBEsol+U, with a U of 6.2 eV on Ni, so the longitudinal modes and the highest frequency are less sure than the rest.", "The optical frequencies at Γ are without the shift of the longitudinal modes.", "The sums over the modes are given whether or not the crystal survives to each temperature, and leave out anharmonicity, thermal expansion and the spins' part.", "An instability between the calculated wavevectors could be missed, as could a weak one to a uniform strain.", "The Debye temperature is that of a Debye spectrum with the same mean frequency, and can lie far from the usual one, which rests on the sound waves.", "The dispersion's lines are in the reciprocal axes of the conventional cell, and run from Γ up to the wave that doubles the primitive cell. A point with * is interpolated, which is least sure for the lowest branches, and can make a real mode imaginary. At ζ = 0 the longitudinal modes have their shift for that direction.", "Wavevectors q are in the reciprocal axes of the conventional cell.", "The remaining notes are on the crystal's structure and ground state.", "In our tests on five chlorides and bromides, the gap in r²SCAN with a U was up to 1.5 eV too narrow. We have tested no fluoride, whose gap may be several eV too narrow.", "r²SCAN+U can choose the wrong magnetic order, or give one to a crystal that really has none."], "structure": {"cell": {"a": 4.913, "c": 13.057}, "sites": [["Ni", "3a", 0, 0, 0], ["Ga", "3b", 0, 0, 0.5], ["F", "18f", -0.0007, 0.3722, 0.7502]], "relaxed_in": "r²SCAN+U (U = 2.4 eV on Ni)", "starting_structure": "a calculated one, made by putting other elements into a structure from the Materials Project or the Crystallography Open Database and relaxing it with the learned potential PET-OMat"}, "values": {"has_imaginary_modes": false, "highest_frequency_cm-1": 648, "optical_frequencies_at_gamma_cm-1": [154, 154, 179, 179, 217, 236, 236, 238, 247, 299, 329, 329, 371, 371, 384, 385, 385, 522, 542, 542, 637], "highest_longitudinal_frequency_at_gamma_cm-1": 641, "frequencies_at_zone_boundary_cm-1": {"q = (0, 1/2, 1)": [80, 92, 130, 156, 181, 185, 197, 203, 213, 221, 253, 258, 273, 275, 334, 367, 392, 409, 434, 524, 531, 539, 563, 605], "q = (1/2, 0, 1/2)": [117, 127, 128, 143, 164, 171, 179, 203, 234, 243, 252, 271, 305, 317, 327, 348, 365, 377, 466, 468, 474, 478, 632, 646], "q = (0, 0, 3/2)": [125, 125, 130, 130, 173, 189, 211, 211, 226, 226, 257, 260, 320, 320, 342, 351, 351, 357, 472, 472, 477, 477, 634, 648]}, "dispersion_cm-1": {"(ζ, 0, 0)": {"ζ = 0": [0, 0, 0, 154, 154, 179, 189, 217, 236, 238, 247, 267, 299, 329, 329, 371, 371, 384, 385, 410, 522, 542, 637, 641], "ζ = 3/8*": [90, 97, 126, 151, 158, 179, 187, 203, 227, 237, 253, 281, 285, 308, 338, 350, 375, 386, 424, 457, 492, 523, 628, 640], "ζ = 3/4": [81, 121, 135, 150, 167, 184, 191, 203, 224, 237, 248, 261, 303, 319, 333, 353, 363, 404, 422, 474, 477, 532, 622, 635], "ζ = 9/8*": [84, 98, 134, 146, 155, 192, 200, 205, 232, 238, 242, 273, 308, 320, 324, 356, 373, 379, 416, 460, 502, 522, 628, 641], "ζ = 3/2": [80, 92, 130, 156, 181, 185, 197, 203, 213, 221, 253, 258, 273, 275, 334, 367, 392, 409, 434, 524, 531, 539, 563, 605]}, "(ζ, ζ, 0)": {"ζ = 0": [0, 0, 0, 154, 154, 179, 189, 217, 236, 238, 247, 267, 299, 329, 329, 371, 371, 384, 385, 410, 522, 542, 637, 641], "ζ = 1/6*": [57, 95, 98, 150, 155, 183, 191, 211, 227, 233, 248, 287, 290, 319, 340, 346, 358, 402, 412, 434, 501, 536, 631, 642], "ζ = 1/4": [82, 125, 133, 152, 158, 180, 182, 191, 222, 241, 255, 275, 291, 317, 327, 338, 370, 414, 430, 468, 471, 533, 622, 636], "ζ = 1/3*": [104, 124, 132, 155, 167, 177, 186, 189, 218, 246, 250, 255, 290, 301, 322, 350, 393, 417, 435, 463, 498, 531, 610, 623], "ζ = 1/2": [80, 92, 130, 156, 181, 185, 197, 203, 213, 221, 253, 258, 273, 275, 334, 367, 392, 409, 434, 524, 531, 539, 563, 605]}, "(0, 0, ζ)": {"ζ = 0": [0, 0, 0, 154, 154, 179, 179, 236, 236, 238, 247, 285, 299, 329, 329, 371, 371, 384, 385, 385, 542, 542, 637, 640], "ζ = 3/8*": [34, 34, 53, 154, 154, 181, 181, 235, 237, 237, 242, 295, 296, 329, 329, 365, 365, 382, 396, 396, 537, 537, 636, 642], "ζ = 3/4*": [69, 69, 102, 152, 152, 187, 187, 225, 238, 238, 240, 287, 313, 325, 325, 359, 359, 376, 417, 417, 523, 523, 634, 645], "ζ = 9/8*": [102, 102, 144, 144, 145, 200, 200, 208, 233, 233, 246, 273, 321, 321, 330, 354, 354, 366, 445, 445, 501, 501, 634, 648], "ζ = 3/2": [125, 125, 130, 130, 173, 189, 211, 211, 226, 226, 257, 260, 320, 320, 342, 351, 351, 357, 472, 472, 477, 477, 634, 648]}}, "density_of_states": {"bin_width_cm-1": 40, "percent_of_modes": [0, 2, 6, 10, 12, 11, 9, 8, 8, 7, 6, 4, 5, 4, 1, 7, 1]}, "mean_frequency_cm-1": 309, "mean_frequency_by_element_cm-1": {"Ni": 292, "Ga": 247, "F": 322}, "debye_temperature_of_the_mean_frequency_K": 592, "widest_gap_cm-1": 21, "branch_groups": [{"branches": 22, "range_cm-1": [0, 542], "kinetic_energy_percent": {"F": 74, "Ga": 13, "Ni": 13}}, {"branches": 2, "range_cm-1": [563, 648], "kinetic_energy_percent": {"F": 90}}], "zero_point_energy_meV_per_atom": 57.4, "vibrational_free_energy_meV_per_atom": {"50 K": 57, "100 K": 56, "200 K": 46, "298 K": 29, "600 K": -64, "1000 K": -243}, "vibrational_entropy_J_per_K_mol_atoms": {"50 K": 1.0, "100 K": 4.7, "200 K": 13.5, "298 K": 21.0, "600 K": 36.6, "1000 K": 48.9}, "isochoric_heat_capacity_J_per_K_mol_atoms": {"50 K": 2.6, "100 K": 8.7, "200 K": 16.7, "298 K": 20.4, "600 K": 23.6, "1000 K": 24.4}, "isochoric_specific_heat_at_298_K_J_per_g_K": 0.672, "mean_on_site_force_constant_N_per_m": {"Ni": 369, "Ga": 326, "F": 143}, "rms_displacement_along_one_axis_at_298_K_Å": {"Ni": 0.071, "Ga": 0.073, "F": 0.098}, "rms_displacement_along_one_axis_at_0_K_Å": {"Ni": 0.037, "Ga": 0.037, "F": 0.06}, "rms_displacement_by_axis_at_298_K_Å": {"Ni": {"c": 0.07, "perpendicular to c": 0.071}, "Ga": {"c": 0.071, "perpendicular to c": 0.074}, "F": {"c": 0.1, "perpendicular to c": 0.097}}}, "ground_state": {"method": "r²SCAN+U", "program": "dft", "energy_above_hull_meV_per_atom": 31, "magnetic_order": "antiferromagnetic"}, "notes_on_the_results": {"notes": ["The zone's boundary is listed only where a wave doubles the cell. The softest mode there has 36% of its kinetic energy on Ga, 36% on F and 28% on Ni.", "The forces are those of its calculated antiferromagnetic order at 0 K."]}, "run_times": {"this_property": ["r²SCAN+U single point, 93 runs (spin-polarised): from 23 s (16 atoms, 144 k-points) to 7.7 min (64 atoms, 36 k-points) on 16 vCPUs, summing to 2.4 h.", "PBEsol+U single point, 4 runs (16 atoms, spin-polarised): from 5 s (32 k-points, light settings) to 8 s (50 k-points) on 4 vCPUs (AMD EPYC), summing to 25 s.", "PBEsol+U single point (16 atoms, 256 k-points, spin-polarised): 9 s on 16 vCPUs (AMD EPYC).", "PBEsol+U search for the lowest filling of the orbitals, 2 runs (16 atoms, 16 k-points, spin-polarised, light settings): 3 s to 2.6 min each on 4 vCPUs (AMD EPYC).", "PBEsol+U relaxation (16 atoms, 50 k-points, spin-polarised, 6 steps): 12 s on 4 vCPUs (AMD EPYC).", "PBEsol+U single point with band energies, 3 runs (16 atoms, 256 k-points, spin-polarised): from 11 s (bands at 38 k-points) to 13 s (bands at 78 k-points) on 16 vCPUs (AMD EPYC), summing to 36 s.", "PBEsol+U DFPT permittivity and Born charges with their ground state (16 atoms, 98 k-points, further k-points of its own for the field's response, spin-polarised): 33 s on 16 vCPUs (AMD EPYC).", "phonopy, phonon spectrum and thermal properties from given force constants (8 atoms): 4 s on 4 vCPUs (AMD EPYC).", "phonopy, phonon density of states from given force constants (8 atoms): 3 s on 4 vCPUs (AMD EPYC).", "phonopy, phonon dispersion from given force constants (8 atoms): 1 s on 4 vCPUs (AMD EPYC).", "Together these used 38 vCPU-hours."]}}